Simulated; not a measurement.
{"formula": "Sr2MgPd4Si3", "space_group": "P-4m2", "property": "electric field gradients and quadrupole couplings", "method": {"name": "r²SCAN", "program": "our DFT code", "known_error": "In our tests on 74 crystals, 83 quadrupole couplings of various elements lay typically 10% from the measured ones, and within 25% four times in five, though small ones can be far off."}, "notes": ["The gradients are for atoms at rest. Vzz is the tensor's principal value of largest size. A coupling is the size of eQVzz/h, for the isotope's tabulated quadrupole moment Q (Stone, IAEA, INDC(NDS)-0833, 2021). A site's number counts its element's sites in the structure's order."], "caution": "Some of these results are doubtful; see the notes after them.", "structure": {"cell": {"a": 4.341, "c": 10.163}, "sites": [["Sr", "2g", 0, 0.5, 0.255], ["Mg", "1a", 0, 0, 0], ["Pd", "1c", 0.5, 0.5, 0.5], ["Pd", "1d", 0, 0, 0.5], ["Pd", "2g", 0, 0.5, 0.8604], ["Si", "1b", 0.5, 0.5, 0], ["Si", "2g", 0, 0.5, 0.6182]], "relaxed_in": "r²SCAN", "starting_structure": "a calculated one from the Alexandria database"}, "values": {"sites": {"Sr": {"Vzz_1e21_V_per_m2": 2.18, "asymmetry": 0.73, "isotope": "87Sr", "quadrupole_coupling_size_MHz": 16.1, "highest_NQR_line_MHz": 2.56}, "Mg": {"Vzz_1e21_V_per_m2": 1.08, "asymmetry": 0.0, "Vzz_axis": "along c", "isotope": "25Mg", "quadrupole_coupling_size_MHz": 5.19, "highest_NQR_line_MHz": 1.56}, "Pd1": {"Vzz_1e21_V_per_m2": 5.7, "asymmetry": 0.0, "isotope": "105Pd", "quadrupole_coupling_size_MHz": 90.9, "highest_NQR_line_MHz": 27.3}, "Pd2": {"Vzz_1e21_V_per_m2": 5.38, "asymmetry": 0.0, "isotope": "105Pd", "quadrupole_coupling_size_MHz": 85.8, "highest_NQR_line_MHz": 25.7}, "Pd3": {"Vzz_1e21_V_per_m2": 12.1, "asymmetry": 0.32, "isotope": "105Pd", "quadrupole_coupling_size_MHz": 193, "highest_NQR_line_MHz": 56.9}, "Si1": {"Vzz_1e21_V_per_m2": -1.17, "asymmetry": 0.0}, "Si2": {"Vzz_1e21_V_per_m2": -0.55, "asymmetry": 0.37}}}, "ground_state": {"method": "r²SCAN", "program": "our DFT code", "energy_above_hull_meV_per_atom": 33, "magnetic_order": "none"}, "notes_on_the_results": {"notes": ["The gradient at Pd1, Pd2 and Pd3 is what is left of large parts that cancel. In our repeats of gradients over 0.3 × 10²¹ V/m² that passed our other checks, our DFT code's and VASP's sizes differed by over a quarter at 3 of 36 sites of Pd and 12 of 55 of Pt.", "At Sr, Pd1, Pd2, Pd3, Si1 and Si2, a coarser mesh of k-points may change the gradient by up to a quarter, or by 0.04 × 10²¹ V/m² where it is small."]}, "run_times": {"this_property": ["Our DFT code, r²SCAN single point with electric field gradients (10 atoms, 2,048 k-points): 23 s on 16 vCPUs (AMD EPYC).", "Our DFT code, r²SCAN single point with electric field gradients (10 atoms, 968 k-points): 28 s on 4 vCPUs (AMD EPYC).", "Together these used 8.0 vCPU-minutes."]}}